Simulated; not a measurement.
{"formula": "Ag2TaV2S6", "space_group": "P-1", "property": "orbital make-up of the electronic states", "method": {"name": "r²SCAN, with Löwdin's projections of the states", "program": "our DFT code", "known_error": "In our tests on 61 crystals, our DFT code and VASP agreed within 0.05 eV on a centre and 1 point on a share nine times in ten, but another choice of orbitals often changes a share by 10 to 60% of itself, and typically moves a centre by 0.1 eV, or by 0.3 for an early metal's d and 0.7 for a metal's p."}, "notes": ["Our DFT code projects the states on free atoms' orbitals, made orthogonal by Löwdin's method, and our own script averages over energy, so counts and shares are approximate.", "A shell's centre is the mean energy of the middle 80% of its filled states, over all its element's atoms, and its marks are the means around their 10% and 90% points. Its count includes its share of the bonds, so a formally empty shell has one too.", "The shares of the highest filled and the lowest empty state are means over any states that are degenerate with them. Those within 0.3 eV can differ, since a flatter band nearby can outweigh that state.", "The rest of the states lies in shells that aren't named, such as most elements' outer s, or in no orbital, as between the atoms. Most metals' empty p shells aren't projected on, so their neighbours' counts and shares take in part of that weight.", "These states are calculated without spin–orbit coupling, which would split Ta 5d.", "The remaining notes are on the crystal's structure and ground state.", "r²SCAN can choose the wrong magnetic order, or give one to a crystal that really has none."], "caution": "The crystal's structure or ground state is in some doubt; see the notes after the results.", "structure": {"cell": {"a": 5.975, "b": 6.003, "c": 7.287, "alpha": 82.07, "beta": 73.96, "gamma": 60.51}, "sites": [["Ag", "2i", 0.2433, 0.2422, 0.4637], ["Ta", "1a", 0, 0, 0], ["V", "2i", 0.3465, 0.3487, 0.9979], ["S", "2i", 0.0738, 0.3343, 0.8022], ["S", "2i", 0.2682, 0.9982, 0.1976], ["S", "2i", 0.3977, 0.6714, 0.7885]], "relaxed_in": "r²SCAN", "starting_structure": "a calculated one from the Alexandria database"}, "values": {"filled_shells": {"Ag 4d": {"electrons_per_atom": 9.8, "centre_eV": -4.2, "lower_mark_eV": -5.5, "upper_mark_eV": -2.6}, "Ta 5d": {"electrons_per_atom": 3.6, "centre_eV": null, "lower_mark_eV": null, "upper_mark_eV": -1.6}, "V 3d": {"electrons_per_atom": 3.7, "centre_eV": -1.99, "lower_mark_eV": -5.7, "upper_mark_eV": -0.3}, "S 3p": {"electrons_per_atom": 4.7, "centre_eV": -3.82, "lower_mark_eV": -5.9, "upper_mark_eV": -1.7}}, "shares_within_0.3_eV_of_the_valence_band_top_percent": {"V 3d": 66, "S 3p": 23, "Ta 5d": 5, "Ag 4d": 2, "the rest": 4}, "shares_within_0.3_eV_of_the_conduction_band_bottom_percent": {"V 3d": 49, "Ta 5d": 26, "S 3p": 15, "Ag 4d": 1, "the rest": 10}, "shares_of_the_highest_filled_state_percent": {"V 3d": 68, "S 3p": 26, "Ag 4d": 2, "Ta 5d": 2, "the rest": 2}, "shares_of_the_lowest_empty_state_percent": {"V 3d": 49, "Ta 5d": 24, "S 3p": 15, "Ag 4d": 1, "the rest": 11}}, "ground_state": {"method": "r²SCAN", "program": "our DFT code", "energy_above_hull_meV_per_atom": 33, "magnetic_order": "antiferromagnetic"}, "notes_on_the_results": {"notes": ["Part of Ta 5d lies far down, among the s bands, which pull its lower mark down to −11.1 eV, and can pull its centre too, which comes out at −4.66 eV, so neither is given as a value.", "Energies are from the valence-band top, and states are counted down to −12 eV, or −17 for Ta 5d, V 3d and S 3p. A shell may have gaps between its marks, so its centre is a mean and needn't be a level. Weight in a distant band can pull a mark far out, and the centre too.", "The remaining notes are on the crystal's structure and ground state.", "The crystal's relaxation began in space group C2/m with 11 atoms in the primitive cell, and didn't keep that symmetry.", "Without a U, the gap in r²SCAN of a compound with moments on an open d shell can be several times too narrow."]}, "run_times": {"this_property": ["Our DFT code, r²SCAN single point with density of states (22 atoms, 60 k-points, 480-point k-mesh for the density of states, spin-polarised): 4.1 min on 16 vCPUs (AMD EPYC)."]}}